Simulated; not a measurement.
{"formula": "Cu2ZrTeSe2", "space_group": "C2/m", "property": "effective masses", "method": {"name": "r²SCAN without spin–orbit coupling or phonons, as the bare bands' conductivity masses, averaged over each edge's carriers at 300 K", "program": "The DFT code and BoltzTraP2 26.3.1"}, "notes": ["A carrier's mass is the harmonic mean over directions.", "The distance to the next band is the least at one k-point, among the states within 0.1 eV of the edge.", "Spin–orbit coupling on its heavy atoms can change the masses markedly.", "Coordinates of k are in the reciprocal axes of the conventional cell.", "The remaining notes are on the crystal's structure and ground state.", "r²SCAN puts Cu's and Ag's filled d levels too high, so such a compound's gap is typically 0.6 to 1.1 eV too narrow, and can close."], "caution": "Some of these results are doubtful; see the notes after them.", "values": {"electron_mass_mₑ": 0.71, "electron_masses_by_direction_mₑ": {"along b": 0.34, "at 12° from the normal to the bc plane": 1.2, "at 12° from c": 2.2}, "electron_density_of_states_mass_mₑ": 0.97, "effective_density_of_conduction_states_at_300_K_per_cm3": 2.4e+19, "conduction_bottom_at": "zone-boundary point k = (0, 0, 0.5)", "distance_to_the_next_conduction_band_eV": 0.44, "hole_mass_mₑ": 0.29, "hole_masses_by_direction_mₑ": {"along b": 0.12, "at 6° from c": 0.58, "at 6° from the normal to the bc plane": 2.7}, "hole_density_of_states_mass_mₑ": 0.55, "effective_density_of_valence_states_at_300_K_per_cm3": 1e+19, "valence_top_at": "Γ", "distance_to_the_next_valence_band_eV": 0.44}, "structure": {"cell": {"a": 19.928, "b": 3.979, "c": 7.238, "beta": 100.6}, "sites": [["Cu", "4i", 0.0475, 0, 0.1553], ["Cu", "4i", 0.2877, 0, 0.5779], ["Zr", "4i", 0.3598, 0, 0.9583], ["Te", "4i", 0.2505, 0, 0.2188], ["Se", "4i", 0.077, 0, 0.8388], ["Se", "4i", 0.4124, 0, 0.662]], "relaxed_in": "r²SCAN", "starting_structure": "a calculated one from the Open Quantum Materials Database"}, "ground_state": {"method": "r²SCAN", "program": "dft", "energy_above_hull_meV_per_atom": 24, "magnetic_order": "none"}, "notes_on_the_results": {"notes": ["The gap of these bands, 0.24 eV, is well under HSE06's with spin–orbit coupling, 0.56, so a light band's mass is probably too light."], "on_the_method": {"known_error": "These bands' gap is far from HSE06's, which our tests don't cover, and a light band's mass can then be off by a factor of two or more."}}, "run_times": {"this_property": ["r²SCAN single point with band energies, 6 runs (12 atoms, 96 k-points): from 17 s (bands at 64 k-points) to 39 s (bands at 176 k-points) on 16 vCPUs (AMD EPYC), summing to 2.9 min.", "BoltzTraP2, band interpolation and Boltzmann transport (12 atoms, 4 bands, 612 irreducible k-points): 41 s on 4 vCPUs (AMD EPYC).", "Together these used 49 vCPU-minutes."]}}